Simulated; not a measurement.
{"formula": "SrCaSe2", "space_group": "R-3m", "property": "effective masses", "method": {"name": "r²SCAN+rVV10 without spin–orbit coupling or phonons, as the bare bands' conductivity masses, averaged over each edge's carriers at 300 K", "program": "The DFT code and BoltzTraP2 26.3.1", "known_error": "In our tests against HSE06 with spin–orbit coupling, r²SCAN's mean masses were 8% off for the electrons of 12 semiconductors and 13% off for the holes of nine, which were mostly too light."}, "notes": ["A carrier's mass is the harmonic mean over directions.", "The distance to the next band is the least at one k-point, among the states within 0.1 eV of the edge.", "Coordinates of k are in the reciprocal axes of the conventional cell.", "The remaining notes are on the crystal's structure and ground state.", "The gap in r²SCAN+rVV10 is typically 20 to 30% too narrow, by our tests."], "structure": {"cell": {"a": 4.295, "c": 21.062}, "sites": [["Sr", "3a", 0, 0, 0], ["Ca", "3b", 0, 0, 0.5], ["Se", "6c", 0, 0, 0.2456]], "relaxed_in": "r²SCAN+rVV10", "starting_structure": "a calculated one from the Alexandria database"}, "values": {"electron_mass_mₑ": 0.4, "electron_masses_by_direction_mₑ": {"in the ab plane": 0.4, "along c": 0.39}, "electron_density_of_states_mass_mₑ": 0.99, "effective_density_of_conduction_states_at_300_K_per_cm3": 2.5e+19, "conduction_bottom_at": "zone-boundary point k = (0, 0.5, 1)", "distance_to_the_next_conduction_band_eV": 2.42, "hole_mass_mₑ": 0.79, "hole_masses_by_direction_mₑ": {"in the ab plane": 0.8, "along c": 0.78}, "hole_density_of_states_mass_mₑ": 1.2, "effective_density_of_valence_states_at_300_K_per_cm3": 3.2e+19, "valence_top_at": "Γ", "distance_to_the_next_valence_band_eV": 0.0}, "ground_state": {"method": "r²SCAN+rVV10", "program": "dft", "energy_above_hull_meV_per_atom": 10, "magnetic_order": "none"}, "run_times": {"this_property": ["r²SCAN+rVV10 single point with band energies, 6 runs (4 atoms, 108 k-points): from 6 s (bands at 58 k-points) to 16 s (bands at 205 k-points) on 4 vCPUs (AMD EPYC), summing to 61 s.", "BoltzTraP2, band interpolation and Boltzmann transport (4 atoms, 4 bands, 716 irreducible k-points): 38 s on 4 vCPUs (AMD EPYC).", "Together these used 6.6 vCPU-minutes."]}}